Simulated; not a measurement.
{"material": "amorphous Ti₀.₇Hf₀.₃O₁.₇₁N₀.₁₉ on InGaP₂", "family": "amorphous insulators on silicon, germanium and other cubic channels", "design": {"channel": "InGaP2", "host": "Ti", "guest": "Hf", "share": 0.3, "nitrogen": 0.1}, "what": "one cell of amorphous Ti₀.₇Hf₀.₃O₁.₇₁N₀.₁₉", "formula": "Hf11Ti25N6O63", "method": "Quenched from the melt with the learned potential PET-MAD, which also gave the vibrations, and relaxed with its cell in r²SCAN (our DFT code). The gap with vibrations is from one snapshot, so its difference from the gap at rest is noisy. A gap is at Γ. It passes over one filled level for every 20 anions, and up to as many empty ones that are spread over fewer than ten atoms. The number of empty levels that are passed over is 1 in r²SCAN, 1 in HSE06, and in dielectric-dependent PBE0 1 at rest and 3 in the snapshot. So those four gaps may not all end on the same level. With 1 empty level passed over in each, and the same filled ones, the gaps would be 3.04, 4.09, 4.45 and 4.34 eV. Our DFT code is version 0.2.0, and VASP is version 6.6.1, in our patched build r10. PET-MAD gives forces in two ways, as the gradient of its energy and by a quicker direct prediction, which needn't agree with it. This cell was quenched with the gradient, and the glasses in the method's own check against measurements with the direct forces. The optical permittivity is from r²SCAN in VASP.", "check_against_measurements": {"summary": "This method failed its check, against internal photoemission from one group on 12 channels and photoemission from seven groups on silicon. Between channels, a change in the insulator's conduction edge over the channel's valence edge was 0.68 eV off (root mean square), where 0.5 was allowed and predicting no change gives 0.70. A change of insulator was 0.69 eV off for electrons, against 0.64, and 0.87 for holes, against 0.92. Without silica, both were about twice as far off as predicting no change. Against internal photoemission, the conduction edges of insulators other than silica lay 0.5 eV too low on silicon, on average, and 0.5 eV too high on germanium. Barriers for holes were 0.7 eV too high on average, and Al₂O₃'s and HfO₂'s on silicon 0.9 to 2.3 eV too high. Nine of the alloy channels weren't compared, SiGe among them. The channel's gap, which the barrier for electrons subtracts, is unchecked, as are the density, the permittivity and the bonds.", "properties": {}}, "caveats": ["By our own rule, a cell is partly crystallised if its cations' strongest Bragg peak is over half a perfect crystal's. Glassy ones have 0.15 to 0.4 of it, and some lie between.", "The hybrid's gaps of these glasses can miss those of real films by about 2 eV either way. Silica's is 9.9 eV against a measured 8.9 (Afanas'ev and Stesmans, 2000)."], "quench_ps": 14.1, "partly_crystallised": false, "density_g_cm3": 5.124, "optical_permittivity_zz": 4.882, "gap_ev": {"r2scan": 3.041, "hse06": 4.091, "dielectric_dependent_pbe0": 4.454, "dielectric_dependent_pbe0_with_vibrations": 4.446}, "cations": {"Hf": {"anions_around": 6.545, "median_bond_angstrom": 2.127}, "Ti": {"anions_around": 5.32, "median_bond_angstrom": 1.925}}, "largest_force_left_ev_angstrom": 0.049, "structure_from_learned_potential": {"lattice_angstrom": [[11.098, 0.0, 0.0], [0.0, 11.098, 0.0], [0.0, 0.0, 11.098]], "sites_fractional": [["Ti", 0.0693, 0.6941, 0.8432], ["O", 0.93, 0.9994, 0.6452], ["Ti", 0.4153, 0.5511, 0.3018], ["Ti", 0.6307, 0.6257, 0.8097], ["Hf", 0.7982, 0.9794, 0.4742], ["O", 0.5674, 0.5272, 0.2421], ["O", 0.9445, 0.3409, 0.9892], ["Ti", 0.7224, 0.9052, 0.1681], ["Ti", 0.3565, 0.6384, 0.7877], ["O", 0.9025, 0.3729, 0.7221], ["Ti", 0.0222, 0.3748, 0.8485], ["O", 0.399, 0.132, 0.346], ["N", 0.5005, 0.9485, 0.7584], ["O", 0.6828, 0.2992, 0.0308], ["O", 0.8447, 0.6387, 0.5919], ["O", 0.1564, 0.2965, 0.4566], ["O", 0.6306, 0.5057, 0.685], ["Hf", 0.0225, 0.618, 0.1425], ["O", 0.9519, 0.8313, 0.851], ["N", 0.7642, 0.722, 0.8033], ["O", 0.6737, 0.704, 0.4203], ["Ti", 0.3024, 0.4541, 0.0549], ["O", 0.767, 0.4664, 0.1632], ["Hf", 0.3171, 0.9706, 0.7062], ["Hf", 0.4747, 0.9752, 0.3485], ["O", 0.5704, 0.7195, 0.6397], ["Ti", 0.1851, 0.85, 0.2849], ["O", 0.7443, 0.4796, 0.4572], ["O", 0.1211, 0.4757, 0.1006], ["O", 0.3875, 0.8847, 0.0007], ["O", 0.1664, 0.916, 0.1337], ["O", 0.02, 0.1837, 0.7836], ["Ti", 0.8821, 0.8041, 0.6913], ["O", 0.2931, 0.1468, 0.7877], ["Hf", 0.2252, 0.4459, 0.5513], ["O", 0.4583, 0.3963, 0.0677], ["O", 0.1958, 0.953, 0.8546], ["Ti", 0.7132, 0.2935, 0.4523], ["Hf", 0.7456, 0.6012, 0.2876], ["O", 0.8882, 0.1582, 0.1386], ["O", 0.876, 0.6538, 0.0392], ["O", 0.062, 0.9516, 0.3315], ["Hf", 0.8752, 0.1832, 0.6679], ["Hf", 0.2777, 0.2535, 0.3208], ["O", 0.7421, 0.1843, 0.7893], ["Ti", 0.3229, 0.7594, 0.5036], ["O", 0.3384, 0.423, 0.3806], ["N", 0.0364, 0.4966, 0.5208], ["Ti", 0.6109, 0.4517, 0.0798], ["O", 0.3807, 0.5271, 0.654], ["O", 0.2658, 0.3123, 0.1522], ["O", 0.956, 0.3494, 0.2493], ["O", 0.4313, 0.6615, 0.4184], ["Ti", 0.1429, 0.1276, 0.8748], ["Ti", 0.2286, 0.8468, 0.9817], ["O", 0.7379, 0.1434, 0.5379], ["O", 0.673, 0.8703, 0.9883], ["N", 0.1772, 0.2957, 0.9266], ["O", 0.333, 0.5786, 0.1612], ["O", 0.8196, 0.972, 0.2919], ["Ti", 0.8263, 0.783, 0.9572], ["O", 0.4872, 0.6992, 0.8594], ["O", 0.5028, 0.311, 0.7997], ["O", 0.3194, 0.7751, 0.6702], ["Ti", 0.6207, 0.2238, 0.8891], ["Ti", 0.5284, 0.931, 0.9266], ["N", 0.1108, 0.1752, 0.2646], ["O", 0.7384, 0.8858, 0.6283], ["O", 0.2187, 0.6227, 0.5018], ["O", 0.7172, 0.2601, 0.2954], ["O", 0.185, 0.0275, 0.5946], ["Ti", 0.4948, 0.3898, 0.6499], ["O", 0.0384, 0.7244, 0.6743], ["Hf", 0.0383, 0.6781, 0.4664], ["Hf", 0.0813, 0.2846, 0.1048], ["O", 0.3288, 0.481, 0.8867], ["Ti", 0.6836, 0.6222, 0.5529], ["N", 0.2336, 0.7132, 0.8685], ["Ti", 0.0161, 0.2499, 0.3781], ["O", 0.8814, 0.9064, 0.0777], ["O", 0.3449, 0.8526, 0.3212], ["O", 0.3492, 0.3131, 0.6218], ["Ti", 0.2921, 0.3261, 0.7993], ["O", 0.0829, 0.1055, 0.0276], ["O", 0.411, 0.9218, 0.5346], ["Ti", 0.8108, 0.2978, 0.1601], ["O", 0.1666, 0.829, 0.4716], ["O", 0.0306, 0.5392, 0.8588], ["O", 0.9226, 0.6258, 0.3122], ["O", 0.8794, 0.306, 0.5092], ["O", 0.964, 0.1052, 0.4582], ["O", 0.7111, 0.7503, 0.1952], ["O", 0.0925, 0.735, 0.0267], ["Hf", 0.9943, 0.0141, 0.1706], ["O", 0.1251, 0.6982, 0.2808], ["O", 0.5756, 0.9705, 0.2028], ["Ti", 0.0578, 0.971, 0.5158], ["O", 0.6174, 0.9545, 0.4561], ["O", 0.6398, 0.54, 0.9513], ["O", 0.553, 0.0934, 0.9513], ["Ti", 0.569, 0.8829, 0.6184], ["O", 0.1631, 0.3949, 0.7182], ["O", 0.9321, 0.8376, 0.4982], ["Ti", 0.8933, 0.4658, 0.5791], ["O", 0.5683, 0.3277, 0.5182]]}, "structure_after_r2scan": {"lattice_angstrom": [[11.357, 0.238, 0.111], [0.238, 11.425, -0.119], [0.111, -0.119, 10.626]], "sites_fractional": [["Ti", 0.0683, 0.6807, 0.8491], ["O", 0.9093, 0.0129, 0.6329], ["Ti", 0.4293, 0.5468, 0.2853], ["Ti", 0.6233, 0.6089, 0.8193], ["Hf", 0.7835, 0.9669, 0.4899], ["O", 0.5889, 0.5597, 0.2391], ["O", 0.9447, 0.3316, 0.9944], ["Ti", 0.7173, 0.9253, 0.1671], ["Ti", 0.362, 0.6529, 0.7681], ["O", 0.9071, 0.379, 0.7122], ["Ti", 0.0267, 0.3736, 0.8377], ["O", 0.3994, 0.1302, 0.3585], ["N", 0.4961, 0.9411, 0.7692], ["O", 0.6898, 0.2976, 0.0215], ["O", 0.8294, 0.6287, 0.599], ["O", 0.174, 0.3102, 0.455], ["O", 0.6221, 0.5, 0.6849], ["Hf", 0.0368, 0.6154, 0.1467], ["O", 0.9351, 0.808, 0.8598], ["N", 0.7556, 0.7015, 0.8291], ["O", 0.696, 0.713, 0.4086], ["Ti", 0.3093, 0.4507, 0.0722], ["O", 0.7755, 0.4639, 0.1577], ["Hf", 0.3179, 0.9705, 0.7085], ["Hf", 0.4658, 0.9738, 0.3556], ["O", 0.5686, 0.7103, 0.6375], ["Ti", 0.1744, 0.86, 0.2885], ["O", 0.7389, 0.4808, 0.4462], ["O", 0.1378, 0.4692, 0.1094], ["O", 0.3849, 0.8794, 0.005], ["O", 0.1587, 0.9156, 0.1273], ["O", 0.0158, 0.1878, 0.7684], ["Ti", 0.8619, 0.7707, 0.7053], ["O", 0.2953, 0.1401, 0.7827], ["Hf", 0.2282, 0.4567, 0.5493], ["O", 0.4624, 0.4096, 0.1451], ["O", 0.1995, 0.9466, 0.8604], ["Ti", 0.7146, 0.2996, 0.4311], ["Hf", 0.7637, 0.6222, 0.2509], ["O", 0.8806, 0.1537, 0.162], ["O", 0.8749, 0.6492, 0.0756], ["O", 0.0478, 0.964, 0.3323], ["Hf", 0.8802, 0.1933, 0.6432], ["Hf", 0.2946, 0.261, 0.3177], ["O", 0.7451, 0.1869, 0.7728], ["Ti", 0.3174, 0.761, 0.4908], ["O", 0.3448, 0.4307, 0.3761], ["N", 0.0382, 0.5009, 0.5136], ["Ti", 0.6172, 0.4401, 0.1013], ["O", 0.3783, 0.5274, 0.6532], ["O", 0.2802, 0.299, 0.1345], ["O", 0.9681, 0.3465, 0.2407], ["O", 0.4289, 0.6632, 0.4114], ["Ti", 0.1346, 0.1246, 0.8577], ["Ti", 0.2346, 0.8382, 0.9806], ["O", 0.7521, 0.1449, 0.5071], ["O", 0.6742, 0.8912, 0.9762], ["N", 0.1633, 0.2826, 0.9116], ["O", 0.3321, 0.5924, 0.1623], ["O", 0.8045, 0.9644, 0.3027], ["Ti", 0.8118, 0.7738, 0.9791], ["O", 0.4836, 0.6818, 0.8673], ["O", 0.5111, 0.3043, 0.7943], ["O", 0.3234, 0.7802, 0.6675], ["Ti", 0.6274, 0.2212, 0.8812], ["Ti", 0.5248, 0.9472, 0.9433], ["N", 0.1326, 0.1823, 0.2643], ["O", 0.7317, 0.8725, 0.6482], ["O", 0.2172, 0.6308, 0.5044], ["O", 0.705, 0.2853, 0.2709], ["O", 0.1635, 0.0128, 0.6258], ["Ti", 0.4984, 0.3903, 0.6484], ["O", 0.025, 0.7046, 0.677], ["Hf", 0.0393, 0.6837, 0.4702], ["Hf", 0.0972, 0.2808, 0.1029], ["O", 0.3382, 0.44, 0.9054], ["Ti", 0.6791, 0.6164, 0.5321], ["N", 0.2317, 0.6967, 0.8648], ["Ti", 0.0366, 0.2612, 0.3812], ["O", 0.8755, 0.9146, 0.0738], ["O", 0.3341, 0.8615, 0.321], ["O", 0.3502, 0.3202, 0.6238], ["Ti", 0.2928, 0.3145, 0.7964], ["O", 0.0734, 0.1082, 0.0199], ["O", 0.4046, 0.9197, 0.5373], ["Ti", 0.8354, 0.3052, 0.1323], ["O", 0.1586, 0.8351, 0.4745], ["O", 0.0281, 0.5331, 0.8807], ["O", 0.9303, 0.6262, 0.3161], ["O", 0.8777, 0.3148, 0.487], ["O", 0.0066, 0.1365, 0.4872], ["O", 0.7115, 0.7697, 0.1628], ["O", 0.0878, 0.7332, 0.0273], ["Hf", 0.9892, 0.0156, 0.1579], ["O", 0.124, 0.7103, 0.2799], ["O", 0.564, 0.9736, 0.1988], ["Ti", 0.0454, 0.9776, 0.5253], ["O", 0.6068, 0.9524, 0.4707], ["O", 0.6235, 0.5204, 0.9617], ["O", 0.5489, 0.1044, 0.9534], ["Ti", 0.5656, 0.8707, 0.6269], ["O", 0.1639, 0.4017, 0.7211], ["O", 0.9284, 0.8351, 0.5049], ["Ti", 0.8948, 0.4676, 0.5642], ["O", 0.5694, 0.3287, 0.5098]]}, "run_times": ["r²SCAN and HSE06 on the channel's crystal in our DFT code (8 atoms): 85 s on 16 vCPUs (Intel Xeon).", "melt and quench of the insulator on the channel with PET-MAD, 10 runs (233 atoms): 1,089 to 1,307 s each on 16 vCPUs (AMD EPYC).", "r²SCAN relaxation of the stack in our DFT code, 10 runs (233 atoms): 223 to 897 s each on 16 vCPUs (AMD EPYC, Intel Xeon).", "melt, quench and vibrations of the glass with PET-MAD, on its energy's gradient, 6 runs (105 atoms): 2,500 to 2,729 s each on 4 vCPUs (Intel Xeon).", "r²SCAN relaxation of the glass in our DFT code, 6 runs (105 atoms): 163 to 326 s each on 16 vCPUs (AMD EPYC).", "levels of the glass in our DFT code, once with HSE06 and twice with dielectric-dependent PBE0, 6 runs (105 atoms): 352 to 493 s each on 16 vCPUs (AMD EPYC)."]}